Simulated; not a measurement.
{"formula": "Ag4SeS", "space_group": "I4_1md", "property": "band gap under pressure", "method": {"name": "r²SCAN+rVV10, from cells of slightly less and more volume with the shape and atoms relaxed, at 0 K", "program": "dft", "known_error": "In our tests of r²SCAN on nine mostly stiff crystals without moments, the gap's dE/d ln V was on average 1.0 eV from the measured one and its dE/dP 7 meV per GPa, though a soft crystal's error per GPa can be many times that."}, "notes": ["The remaining notes are on the crystal's structure and ground state.", "r²SCAN+rVV10 puts Cu's and Ag's filled d levels too high, so such a compound's gap is typically 0.6 to 1.1 eV too narrow, and can close."], "caution": "Some of these results are doubtful; see the notes after them.", "structure": {"cell": {"a": 5.972, "c": 15.477}, "sites": [["Ag", "8b", 0, 0.2519, 0], ["Ag", "8b", 0, 0.2479, 0.4261], ["Se", "4a", 0, 0, 0.8753], ["S", "4a", 0, 0, 0.3009]], "relaxed_in": "r²SCAN+rVV10", "starting_structure": "a calculated one from the Alexandria database"}, "values": {"gap_slope_with_pressure_meV_per_GPa": -170, "gap_slope_with_log_volume_eV": 4.16, "least_direct_gap_slope_with_log_volume_eV": 4.16, "hydrostatic_bulk_modulus_GPa": 24.4}, "ground_state": {"method": "r²SCAN+rVV10", "program": "dft", "energy_above_hull_meV_per_atom": 125, "band_gap_eV": 0.3, "magnetic_order": "none"}, "notes_on_the_results": {"notes": ["With 1% less and more volume (steps of 0.01 in ln V), and the shape and atoms relaxed, the pressure changes by +0.27 and −0.22 GPa, which is a bulk modulus of 24.4 GPa. Each 1% of volume changes a by 0.74% and c by −0.47%.", "The r²SCAN+rVV10 gap changes by −41 meV when squeezed and by +42 meV when stretched, so dE/d ln V is 4.16 eV and dE/dP is −170.1 meV per GPa.", "The gap stays direct, so the least direct gap has nearly the same slope.", "A small strain leads to a lower energy, so the structure may be unstable, and these results are for it with its symmetry kept.", "The remaining notes are on the crystal's structure and ground state.", "The crystal's relaxation moved far from the starting structure.", "Another structure of this formula, one from OQMD in space group P2, lies 88 meV per atom below the crystal."]}, "run_times": {"this_property": ["r²SCAN+rVV10 relaxation in a fixed cell, 7 runs (12 atoms, 147 k-points): from 8 s (1 step) to 37 s (5 steps) on 16 vCPUs, summing to 2.5 min.", "r²SCAN+rVV10 single point with band energies, 3 runs (12 atoms, bands at 31 k-points): from 44 s (100 k-points) to 77 s (75 k-points) on 4 vCPUs (Intel Xeon), summing to 2.8 min.", "Together these used 50 vCPU-minutes."]}}